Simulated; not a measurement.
{"formula": "BaCa2MgCu", "space_group": "P4/mmm", "property": "relaxed structure and formation energy", "method": {"name": "r²SCAN", "program": "dft", "known_error": "On alloys and other crystals with few anions or none in our tests, it missed measured formation enthalpies by 0.05 eV per atom and volumes by 1.5% on average. Its competing phases and elements may have used any of our builds. Put on one zero, their energies agreed within 0.13 meV per atom in nine of ten, but about one magnetic run in fifty ended in another state."}, "notes": ["A learned potential took the relaxation's first steps, and DFT finished it. No distortion of lower symmetry was looked for, except any that an order of spins or orbitals brings, so the crystal may be unstable against one.", "The hull is built from a list of measured and predicted phases of these elements, in the same method. Most of those were relaxed by a learned potential and then loosely by DFT, which in a few left the potential's cell as it was.", "In our tests the cohesive energies of 22 transition metals missed by 0.4 eV per atom on average, and a compound carries its elements' errors in proportion.", "The states at the Fermi level are averaged over about 0.1 eV.", "The formation energy is relative to bcc Ba, fcc Ca, hcp Mg and fcc Cu.", "Our list of phases has no other structure of this formula, so none was compared.", "r²SCAN can give a metal moments that are too large, or that the real one lacks, and can choose the wrong order."], "caution": "Some of these results are doubtful; see the notes after them.", "values": {"formation_energy_eV_per_atom": 0.007, "energy_above_hull_meV_per_atom": 93, "cohesive_energy_eV_per_atom": 2.35, "band_gap_eV": 0.0, "states_at_fermi_level_per_eV_per_atom": 0.72, "unenhanced_sommerfeld_coefficient_mJ_per_K2_per_mol_of_atoms": 1.7, "density_g_per_cm3": 2.95, "volume_Å3_per_atom": 34.33, "magnetic_order": "ferromagnetic", "kind_of_order_is_decided_in_this_method": false, "net_moment_μB_per_formula_unit": 0.55, "dimensions_of_bonding": 3, "is_polar": false, "nearest_neighbours_Å": {"Mg–Cu": 2.66, "Ca–Cu": 2.84, "Ba–Ca": 3.89}, "neighbours": {"Ba": "8 Ca at 3.89 Å and 4 Mg at 4.01 Å [cuboctahedron]", "Ca": "2 Cu at 2.84 Å (180° apart), 4 Ba at 3.89 Å and 4 Mg at 3.89 Å", "Mg": "2 Cu at 2.66 Å (180° apart), 8 Ca at 3.89 Å and 4 Ba at 4.01 Å", "Cu": "2 Mg at 2.66 Å and 4 Ca at 2.84 Å"}, "lowest_mixture_of_other_formulas": [{"formula": "Ca2Cu", "space_group": "Pnma", "share_of_atoms": 0.3, "formation_energy_eV_per_atom": -0.084, "structure_is_from": "the Materials Project"}, {"formula": "CaMg2", "space_group": "P6_3/mmc", "share_of_atoms": 0.3, "formation_energy_eV_per_atom": -0.131, "structure_is_from": "the Materials Project"}, {"formula": "CaCu", "space_group": "P2_1/m", "share_of_atoms": 0.2, "formation_energy_eV_per_atom": -0.108, "structure_is_from": "the Materials Project"}, {"formula": "Ba", "share_of_atoms": 0.2}], "energy_above_that_mixture_meV_per_atom": 93}, "structure": {"cell": {"a": 5.678, "c": 5.324}, "sites": [["Ba", "1a", 0, 0, 0], ["Ca", "2e", 0, 0.5, 0.5], ["Mg", "1c", 0.5, 0.5, 0], ["Cu", "1d", 0.5, 0.5, 0.5]], "relaxed_in": "r²SCAN", "before_relaxation": {"source": "a calculated one from the Alexandria database", "space_group": "P4/mmm", "cell": {"a": 5.694, "c": 5.352}, "sites": [["Ba", "1a", 0, 0, 0], ["Ca", "2e", 0, 0.5, 0.5], ["Mg", "1c", 0.5, 0.5, 0], ["Cu", "1d", 0.5, 0.5, 0.5]]}}, "notes_on_the_results": {"notes": ["The magnetic order is undecided, since the lowest states are too close to rank with confidence."]}, "run_times": {"relaxation_and_ground_state": ["The learned potential PET-MAD, first guess at the structure, which DFT may not use (5 atoms): 13 s on 4 vCPUs (Intel Xeon).", "r²SCAN single point, 14 runs: from 5 s (5 atoms, 200 k-points, light settings) to 62 s (10 atoms, 90 k-points, spin-polarised, light settings) on 4 vCPUs, summing to 5.2 min.", "r²SCAN relaxation (5 atoms, 250 k-points, 4 steps): 30 s on 4 vCPUs (Intel Xeon).", "r²SCAN single point with band energies (5 atoms, 500 k-points, bands at 138 k-points, spin-polarised): 26 s on 16 vCPUs (Intel Xeon).", "Together these used 30 vCPU-minutes."]}}